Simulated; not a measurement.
{"formula": "C15H26Br2N2Zn", "space_group": "P1", "property": "band gap", "method": {"name": "HSE06, without phonons or spin–orbit coupling, but for the values that name the coupling", "program": "dft", "known_error": "In our tests on crystals of molecules or rare-gas atoms, HSE06's gap was 2 to 4.6 eV narrower than our G₀W₀'s and 3.8 narrower than one measured band gap, though 0.3 above one edge of absorption."}, "notes": ["Coordinates of k are in the reciprocal axes of the conventional cell."], "values": {"band_gap_eV": 6.02, "gap_type": "indirect", "valence_top_at": "zone-boundary point k = (0, 0.5, −0.5)", "conduction_bottom_at": "Γ", "least_direct_gap_eV": 6.08, "least_direct_gap_at": "zone-boundary point k = (0, 0.5, −0.5)", "band_gap_with_spin_orbit_eV": 6.0}, "structure": {"cell": {"a": 7.313, "b": 7.52, "c": 8.991, "alpha": 97.41, "beta": 112.58, "gamma": 110.78}, "sites": [["N", "1a", -0.006, 0.0045, -0.0025], ["N", "1a", 0.1355, 0.7966, 0.8013], ["H", "1a", 0.0083, 0.2865, 0.0056], ["H", "1a", 0.0438, 0.5039, 0.814], ["H", "1a", 0.0384, 0.6211, 0.397], ["H", "1a", 0.1289, 0.7241, 0.2295], ["H", "1a", 0.1199, 0.9841, 0.3306], ["H", "1a", 0.1469, 0.3075, 0.4578], ["H", "1a", 0.2197, 0.6077, 0.1092], ["H", "1a", 0.2532, 0.4172, 0.3289], ["H", "1a", 0.2639, 0.6438, 0.688], ["H", "1a", 0.3172, 0.8874, 0.67], ["H", "1a", 0.3239, 0.2097, 0.1309], ["H", "1a", 0.3913, 0.166, 0.4119], ["H", "1a", 0.4211, 0.7851, 0.9721], ["H", "1a", 0.45, 0.0274, 0.9613], ["H", "1a", 0.4675, 0.9718, 0.2313], ["H", "1a", 0.6483, 0.3782, 0.641], ["H", "1a", 0.6573, 0.4203, 0.3661], ["H", "1a", 0.6771, 0.614, 0.6173], ["H", "1a", 0.6864, 0.7573, 0.8555], ["H", "1a", 0.7396, 0.0915, 0.9148], ["H", "1a", 0.796, 0.7914, 0.0748], ["H", "1a", 0.7977, 0.0718, 0.2068], ["H", "1a", 0.8087, 0.5035, 0.9462], ["H", "1a", 0.8583, 0.3529, 0.4925], ["H", "1a", 0.8465, 0.3138, 0.1943], ["H", "1a", 0.9275, 0.7701, 0.4629], ["Zn", "1a", 0.0258, 0.014, 0.7778], ["C", "1a", 0.1502, 0.7139, 0.1157], ["C", "1a", 0.1426, 0.2767, 0.3341], ["C", "1a", 0.1915, 0.7491, 0.6635], ["C", "1a", 0.2188, 0.0706, 0.1416], ["C", "1a", 0.2233, 0.1184, 0.3139], ["C", "1a", 0.3058, 0.9159, 0.121], ["C", "1a", 0.342, 0.8859, 0.9651], ["C", "1a", 0.7593, 0.5162, 0.6344], ["C", "1a", 0.8072, 0.4733, 0.4863], ["C", "1a", 0.8385, 0.7972, 0.9705], ["C", "1a", 0.9052, 0.1502, 0.0204], ["C", "1a", 0.9094, 0.2019, 0.1913], ["C", "1a", 0.9323, 0.6464, 0.957], ["C", "1a", 0.9695, 0.6091, 0.8016], ["C", "1a", 0.9886, 0.6588, 0.492], ["Br", "1a", 0.334, 0.3133, 0.8303], ["Br", "1a", 0.6869, 0.968, 0.5618]], "relaxed_in": "r²SCAN+rVV10", "starting_structure": "a measured one from the Crystallography Open Database"}, "ground_state": {"method": "r²SCAN+rVV10", "program": "dft", "energy_above_hull_meV_per_atom": 91, "band_gap_eV": 5.02, "magnetic_order": "none"}, "notes_on_the_results": {"notes": ["The gap with spin–orbit coupling is HSE06's, less the 0.02 eV that the coupling takes from the gap in r²SCAN on this structure.", "The remaining notes are on the crystal's structure and ground state.", "Its volume ends 6% smaller than in the measured structure from which it began. The calculation leaves out thermal and zero-point expansion."]}, "run_times": {"this_property": ["HSE06 single point with band energies (46 atoms, 12 k-points, bands at 6 k-points): 30 s on 16 vCPUs (AMD EPYC).", "r²SCAN single point, 2 runs (46 atoms): 11 s (36 k-points) and 20 s (100 k-points) on 16 vCPUs (AMD EPYC).", "r²SCAN single point with band energies, 3 runs (46 atoms, 36 k-points): from 12 s (bands at 30 k-points) to 35 s (bands at 125 k-points) on 16 vCPUs, summing to 65 s.", "r²SCAN+SOC single point with band energies (46 atoms, 36 k-points, with a search for the band edges over many further k-points): 2.1 min on 16 vCPUs (AMD EPYC).", "Together these used 68 vCPU-minutes.", "Of these, the runs added for a study of the band edges with spin–orbit coupling (methods run: r²SCAN, r²SCAN+SOC) used 60 vCPU-minutes.", "A calculation may also rest on runs that weren't added for it."]}}